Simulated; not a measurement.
{"formula": "SrUO3", "space_group": "Pnma", "property": "refractive index and optical absorption", "method": {"name": "r²SCAN+U by independent particles, moved to HSE06's gap, without excitons, local fields, phonons or spin–orbit coupling", "program": "dft", "known_error": "We have no test on magnets, and in our tests on 54 other crystals with direct gaps over 1.2 eV, it missed the refractive index measured below the gap by 3% on average."}, "notes": ["Spin–orbit coupling, which is left out, splits a partly filled f shell, and may change the gap and this spectrum markedly.", "The onsets share the error of HSE06's gap. We have no test on such magnets, and in our tests on four magnetic dioxides of actinides HSE06 missed the measured gap by 0.3 eV on average.", "The remaining notes are on the crystal's structure and ground state.", "The ground state's moments on uranium are the spins alone, without the orbital moments that spin–orbit coupling brings. The real moments on uranium, and their order, may be quite different, or they may vanish.", "In our tests on UO₂, CeO₂ and CeF₃, the gap in r²SCAN+U was about 1 to 3 eV too narrow (against the measured gaps in Chen and Kaltsoyannis, J. Phys. Chem. C 126, 11426, 2022; Lukens et al., Chemical Science, 2023; and Itoh et al., Journal of Luminescence, 2009).", "r²SCAN+U can choose the wrong magnetic order, or give one to a crystal that really has none."], "values": {"refractive_index_at_long_wavelengths": 2.0, "electronic_permittivity": 4.01, "refractive_index_at_589_nm": 2.07, "refractive_index_at_589_nm_by_polarisation": {"along a": 2.07, "along b": 2.05, "along c": 2.08}, "birefringence_at_long_wavelengths": 0.023, "birefringence_at_589_nm": 0.026, "abbe_number": null, "onset_of_direct_absorption_at_1_per_μm_eV": 2.87, "onset_above_band_gap_eV": 0.46, "onset_of_direct_absorption_at_10_per_μm_eV": 3.42, "direct_absorption_at_589_nm_per_μm": 0, "efficiency_of_an_ideal_solar_cell_0.5_μm_thick_by_direct_absorption_percent": 6.2}, "structure": {"cell": {"a": 6.229, "b": 8.629, "c": 6.007}, "sites": [["Sr", "4c", 0.0478, 0.25, 0.4874], ["U", "4a", 0, 0, 0], ["O", "4c", 0.4472, 0.25, 0.6098], ["O", "8d", 0.1998, 0.5586, 0.7019]], "relaxed_in": "r²SCAN+U (U = 1 eV on uranium)", "starting_structure": "a calculated one from the Alexandria database"}, "ground_state": {"method": "r²SCAN+U", "program": "dft", "energy_above_hull_meV_per_atom": 23, "magnetic_order": "ferromagnetic"}, "notes_on_the_results": {"notes": ["Every transition is moved up by 1.30 eV, which makes the least direct gap 2.41 eV, as in HSE06. That is also its band gap.", "The transition across r²SCAN+U's least direct gap, at Γ, is forbidden or nearly so: its Kane energy 2|p|²/m is under 0.01 eV. No transition at that point up to 3.0 eV higher has a mean Kane energy of 1 eV.", "Direct absorption that is under 1 per μm, but can still matter in a thick piece, begins at the least direct gap of 2.41 eV.", "The polarisations' onsets lie close together: their spread, from where one reaches 1 per μm to where all do, is 0.07 eV.", "Up to 9 eV, the mean ε₂, smoothed by 0.1 eV, has peaks of 1.1 at 3.5 eV and 0.73 at 4.8 eV.", "The mean index rises by 0.0688 from 656 to 486 nm, for an Abbe number of 15.5, which doesn't count, since the crystal absorbs at or near those wavelengths.", "Sunlight (AM1.5G) offers 7.4 mA/cm² above the band gap of 2.41 eV, of which a film 500 nm thick on a mirror, with no reflection at its front, absorbs 3.2. With only the radiative loss of a perfect absorber with that gap, a film's efficiency would be 6.2%. That is as uncertain as the absorption near the edge.", "The shift exceeds the gap that it corrects, so the strength of the absorption near the edge is uncertain. Where that absorption is strong, the index is uncertain too, even at long wavelengths. In a magnet one shift for all transitions is crude, and those within an ion's own shell, which colour many such crystals, are missing. With uranium, spin–orbit coupling could lower the edge by anything from almost nothing to about 1.2 eV, and no value from this spectrum is corrected for that. If p, d or f levels of uranium form a band edge, spin–orbit coupling mixes them, which can brighten a weak or forbidden transition, though not one that parity forbids. r²SCAN+U misplaces the f levels of uranium, so the transitions from or to them are unreliable."]}, "run_times": {"this_property": ["HSE06 single point with band energies, 2 runs (20 atoms, 24 k-points, bands at 4 k-points, spin-polarised): 8.0 to 21 min each on 16 vCPUs (Intel Xeon).", "PBEsol+U single point, 2 runs (20 atoms, 8 k-points, spin-polarised): 28 s to 3.9 min each on 4 vCPUs (Intel Xeon).", "PBEsol+U search for the lowest filling of the orbitals (20 atoms, 8 k-points, spin-polarised, light settings): 5.8 min on 4 vCPUs (Intel Xeon).", "r²SCAN+U single point with independent-particle optics, 2 runs (20 atoms, 180 k-points, spin-polarised): 2.2 min (1 k-point for the optics, 95 empty bands) and 34 min (135 empty bands, k·p interpolation between the k-points) on 16 vCPUs (Intel Xeon).", "Together these used 18 vCPU-hours."]}}